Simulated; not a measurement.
{"formula": "BaAgSeF", "space_group": "P4/nmm", "property": "elastic stiffness", "method": {"name": "r²SCAN, from the stresses under strains of about 1% with the atoms relaxed, at 0 K", "program": "dft", "known_error": "In our tests of r²SCAN on semiconductors and insulators without moments, the bulk modulus was typically 6% from the measured one (167 crystals), and the shear modulus 4%, mostly too high (57)."}, "notes": ["The constants are the independent ones, in Voigt's notation, with x along a and y in the plane of a and b.", "The first three moduli are a polycrystal's, as Hill's means of Reuss's and Voigt's bounds, and they give the sound speeds and the Debye temperature. The hydrostatic bulk modulus is a single crystal's, in the limit of zero pressure. The minimum conductivity is Cahill's estimate of what vibrations alone would carry in the same solid fully disordered, at high temperature, and isn't the crystal's.", "An elastically stable crystal can still have unstable vibrations.", "The remaining notes are on the crystal's structure and ground state.", "r²SCAN puts Cu's and Ag's filled d levels too high, so such a compound's gap is typically 0.6 to 1.1 eV too narrow, and can close."], "structure": {"origin_choice": 2, "cell": {"a": 4.354, "c": 9.489}, "sites": [["Ag", "2a", 0.75, 0.25, 0], ["Ba", "2c", 0.25, 0.25, 0.3411], ["Se", "2c", 0.25, 0.25, 0.8185], ["F", "2b", 0.75, 0.25, 0.5]], "relaxed_in": "r²SCAN", "starting_structure": "a calculated one from the Materials Project"}, "values": {"bulk_modulus_GPa": 52.8, "shear_modulus_GPa": 24.1, "young_modulus_GPa": 62.8, "poisson_ratio": 0.3, "elastically_stable": true, "elastic_constants_GPa": {"C11": 97.9, "C12": 28.8, "C13": 41.4, "C33": 61.9, "C44": 29.4, "C66": 19.9}, "density_g_per_cm3": 6.33, "hydrostatic_bulk_modulus_GPa": 52.1, "bulk_modulus_bounds_GPa": [52.1, 53.4], "shear_modulus_bounds_GPa": [22.7, 25.5], "universal_anisotropy_index": 0.63, "bulk_over_shear_modulus": 2.19, "young_moduli_along_x_y_z_GPa": [70.2, 70.2, 34.8], "linear_compressibilities_along_x_y_z_per_TPa": [4.64, 4.64, 9.94], "longitudinal_sound_speed_km_per_s": 3.66, "transverse_sound_speed_km_per_s": 1.95, "mean_sound_speed_km_per_s": 2.18, "debye_temperature_K": 230, "minimum_lattice_thermal_conductivity_W_per_m_K": 0.53}, "ground_state": {"method": "r²SCAN", "program": "dft", "energy_above_hull_meV_per_atom": 0, "magnetic_order": "none"}, "run_times": {"this_property": ["r²SCAN relaxation in a fixed cell for the elastic constants, 2 runs (8 atoms, 100 k-points): 8 s (4 steps) and 14 s (5 steps) on 16 vCPUs (AMD EPYC).", "r²SCAN relaxation in a fixed cell for the elastic constants, 3 runs (8 atoms, 100 k-points): from 12 s (1 step) to 17 s (3 steps) on 4 vCPUs (AMD EPYC), summing to 44 s.", "Together these used 8.8 vCPU-minutes."]}}